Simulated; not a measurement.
{"formula": "ZnIn2Te4", "space_group": "I-4", "property": "relaxed structure and ground state", "method": {"name": "SCAN", "program": "VASP 6.6.1", "in_general": "The crystal is relaxed with density functional theory in VASP, a plane-wave PAW code, using SCAN, a meta-GGA functional, with spin. DFT starts from a learned potential's guess (PET-MAD or PET-OMat) where that lies near the starting structure, and from the starting structure too where the guess goes far. A few collinear magnetic orders are tried wherever a moment survives, and the relaxation keeps the starting symmetry unless such an order lowers it. All this is at 0 K, for perfectly ordered crystals, without zero-point energy, spin–orbit coupling, a Hubbard U or long-range dispersion forces. VASP gives the energies, forces and stresses, and our own optimiser moves the atoms and the cell, with the stress corrected for the finite cutoff.", "caveats": ["Spin–orbit coupling, which is left out, may narrow this gap. In our tests on 257 tellurides, pooled over methods from PBE and r²SCAN to hybrids and G₀W₀, it took 0.2 eV off the gap in the median, and up to 0.6."]}, "values": {"volume_Å3_per_atom": 33.95, "density_g_per_cm3": 5.63, "formation_energy_eV_per_atom": -0.42, "band_gap_eV": 1.17, "least_direct_gap_eV": 1.17, "magnetic_order": "none"}, "structure": {"cell": {"a": 6.18, "c": 12.443}, "sites": [["Zn", "2a", 0, 0, 0], ["In", "2b", 0, 0, 0.5], ["In", "2c", 0, 0.5, 0.25], ["Te", "8g", 0.2154, 0.2622, 0.8689]], "relaxed_in": "SCAN", "starting_structure": "a calculated one from the Materials Project", "before_relaxation": {"space_group": "I-4", "cell": {"a": 6.209, "c": 12.495}, "sites": [["Zn", "2a", 0, 0, 0], ["In", "2b", 0, 0, 0.5], ["In", "2c", 0, 0.5, 0.25], ["Te", "8g", 0.2169, 0.2617, 0.8691]]}}, "notes_on_the_results": {"notes": ["Relaxed ZnIn₂Te₄: space group I-4, 7 atoms in the primitive cell, 33.95 Å³ per atom, 5.63 g/cm³", "Neighbours: Zn has 4 Te at 2.66 Å [ZnTe₄ tetrahedron, angles 104 to 112°]. In1 has 4 Te at 2.81 Å [InTe₄ tetrahedron]. In2 has 4 Te at 2.81 Å [InTe₄ tetrahedron, angles 106 to 117°]. Te has 1 Zn at 2.66 Å and 2 In at 2.81 Å.", "Formation energy: −0.420 eV per atom, from hcp Zn (space group P6_3/mmc), tetragonal In (space group I4/mmm) and trigonal Te (space group P3_121).", "Magnetism: no moments survive from a start with parallel spins.", "Band gap (SCAN): 1.17 eV, direct, at Γ. Spin–orbit coupling, which is left out, may narrow this gap. In our tests on 257 tellurides, pooled over methods from PBE and r²SCAN to hybrids and G₀W₀, it took 0.2 eV off the gap in the median, and up to 0.6."]}, "run_times": {"this_calculation": ["VASP, SCAN single point, 2 runs (7 atoms): 3.5 min (3×3×3 k-mesh, spin-polarised, light settings) and 4.6 min (5×5×5 k-mesh) on 4 vCPUs (AMD EPYC).", "The learned potential PET-OMat, finite-difference Hessian to precondition DFT's relaxation (7 atoms): 7 s on 4 vCPUs (Intel Xeon).", "VASP, SCAN relaxation (7 atoms, 3×3×3 k-mesh, 3 steps): 3.6 min on 16 vCPUs (AMD EPYC).", "VASP, SCAN single point with band energies (7 atoms, 36 k-points, bands at 80 k-points): 7.6 min on 16 vCPUs (AMD EPYC).", "Together these used 3.5 vCPU-hours."]}}